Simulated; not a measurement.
{"title": "H₂O(g) → OH* + H*, at the two atoms of one dimer (bare As and bare As) on InAs(001)-β2(2×4)", "sort": "dissociative adsorption", "process": "epitaxy on InAs from the vapour, or its doping, pretreatment or contamination", "equation": "H₂O(g) → OH* + H*", "surface": "InAs(001)-β2(2×4): two As dimers on top and one in a trench. It is clean. The site is the two atoms of one dimer (As and As), which are bare. That dimer is a top one. In the equation, * marks a group on the surface.", "molecules": ["water"], "series": [{"series": "dissociative adsorption, as the crystal changes (reaction: H₂O(g) → OH* + H*; face: (001)-β2(2×4); cover of the other sites: none; at the two atoms of one dimer (bare As and bare As))", "what_changes": "the crystal", "here": "InAs"}, {"series": "dissociative adsorption, as the reaction changes (crystal: InAs; face: (001)-β2(2×4); cover of the other sites: none; at the two atoms of one dimer (bare As and bare As))", "what_changes": "the reaction", "here": "H₂O(g) → OH* + H*"}, {"series": "dissociative adsorption, as the face changes (reaction: H₂O(g) → OH* + H*; crystal: InAs; cover of the other sites: none)", "what_changes": "the face", "here": "(001)-β2(2×4), at the two atoms of one dimer (bare As and bare As)"}, {"series": "dissociative adsorption, as the site changes (reaction: H₂O(g) → OH* + H*; crystal: InAs; face: (001)-β2(2×4); cover of the other sites: none)", "what_changes": "the site", "here": "at the two atoms of one dimer (bare As and bare As)"}], "method": {"slab": "The slab has 7 atomic layers, and was built at the bulk's r²SCAN+rVV10 lattice constants. Its lowest two layers are held, as is the underside's ending of H on three dangling bonds in four. The top's reconstruction and cover were chosen, and weren't tested against others. For this record DFT relaxed all but the 56 held atoms of the slab's 124 (In₄₄As₅₆H₂₄), in a periodic cell of 17.20 by 17.20 Å at 90° (2.96 nm²) that is 25 Å high.", "dft": "Plane-wave PAW DFT in our DFT code, with a cutoff of 540 eV (around which the plane waves fade out), the single k-point (0.25, 0.25), Gaussian smearing of 0.02 eV and a dipole correction. Each gas is one molecule in a box, at the same cutoff. Structures were converged on r²SCAN+rVV10's own forces, to 0.03 eV/Å unless a doubt says otherwise, by our optimiser, in which a learned potential only chooses the next point. Each energy is then a single point with a search for lower electronic states, magnetic ones included. The values in HSE06-D3(BJ), rev-vdW-DF2 and RPBE are such single points on r²SCAN+rVV10's structures, and not those methods' own minima or saddles. RPBE has no dispersion term, so can put a state that dispersion binds, as it does a large adsorbed molecule, far too high.", "search": "Paths were searched with the potential PET-MAD (PET-MAD-S 1.6, learned from r²SCAN without spin), with D3(BJ) added. From 2 choices of reacting atoms it relaxed 112 poses with the bonds half made, tried to climb from 16 of them to saddles, and drove the bonds from 10 other starts, and found 26 paths, repeats included. 3 of the lowest paths were then tried in DFT. The record gives one that runs downhill from the gas if there is one, and otherwise the lowest, preferring those without side reactions. Each saddle has a negative curvature in DFT, and was followed down on both sides. A lower path, or another reaction altogether, may exist. Any barrier between the gas and the path's start wasn't searched for in DFT.", "zero_point_terms": "They are harmonic, from the vibrations of 9 atoms at and around the reacting bonds, with all the others held. Each is for r²SCAN+rVV10's own states, and needn't suit a method whose value is between others.", "warnings": "The optimiser's points go through the program's interface for dynamics, which can warn of a trajectory's energy whenever the search jumps to an unrelated structure. A real change of electronic state at a given structure shows against its single point, and is then listed as a doubt."}, "known_errors": ["This sort of step missed our check against measurements. Against 3 measured activation energies of hydrides' and HCl's sticking on Si(001) and Ge(001), with zero-point terms added and the lowest of our mechanisms for each, r²SCAN+rVV10 was off by 0.33 eV on average (98% of their mean size), and too low in each. On the same structures the error was 0.26 eV (77%) in HSE06-D3(BJ), 0.21 eV (62%) in rev-vdW-DF2, 0.19 eV (57%) in RPBE. An apparent activation energy of sticking is only a rough measure of the saddle's energy from the gas.", "In 94 random steps of this kind, a second search with two to four times the tries found a path more than 0.1 eV lower, or one with no barrier, in 6, where barriers averaged 1.0 eV. Six slower ones hadn't ended, and neither search can find a mechanism that wasn't among its routes.", "On our structures, mostly of non-metals, VASP's single points repeated 133 of r²SCAN+rVV10's barriers to 0.008 eV on average (1% of their mean size), and 159 reaction energies to 0.012 eV (1%). A finer k-mesh moved such values by under 0.01 eV on average (under 1%), and by 0.17 eV at most.", "Energies are electronic ones, extrapolated to no smearing, with no zero-point, thermal or entropy terms and no spin–orbit coupling. They hold for this slab and coverage, and the slab's size wasn't varied for this case."], "doubts": ["Some of these results are doubtful; see the notes after them."], "reacting_bonds": {"site_and_mechanism": "OH goes to a surface As atom and H to the other", "bonds_to_form": ["O125–As4", "H126–As6"], "bonds_to_break": ["O125–H126"], "bonds_free_to_break_or_stay": ["As4–As6"]}, "outcome": "One saddle was found on the path.", "values": [{"quantity": "barrier", "definition": "The energy of the saddle less that of the adsorbed complex. The path itself starts 0.65 eV above the latter, and no barrier between those two was calculated.", "eV": {"r²SCAN+rVV10": 2.75, "HSE06-D3(BJ)": 2.85, "rev-vdW-DF2": 2.33, "RPBE": 2.35}, "agreement": "The slab's 3 methods with dispersion span 0.52 eV, or 19% of r²SCAN+rVV10's value.", "zero_point_term_to_add_eV": {"r²SCAN+rVV10": -0.17}}, {"quantity": "saddle's energy from the gas", "definition": "The energy of the saddle less that of the reactants apart. It's negative where the saddle lies below the gas's level.", "eV": {"r²SCAN+rVV10": 1.92, "HSE06-D3(BJ)": 2.08, "rev-vdW-DF2": 1.71, "RPBE": 2.07}, "agreement": "The slab's 3 methods with dispersion agree on the sign, and span 0.37 eV, or 19% of r²SCAN+rVV10's value. RPBE, without dispersion, has the same sign as r²SCAN+rVV10.", "zero_point_term_to_add_eV": {"r²SCAN+rVV10": -0.09}}, {"quantity": "reverse barrier", "definition": "The energy of the saddle less that of the path's end.", "eV": {"r²SCAN+rVV10": 0.66, "HSE06-D3(BJ)": 0.72, "rev-vdW-DF2": 0.63, "RPBE": 0.65}, "agreement": "The slab's 3 methods with dispersion span 0.09 eV, or 14% of r²SCAN+rVV10's value.", "zero_point_term_to_add_eV": {"r²SCAN+rVV10": -0.05}}, {"quantity": "adsorption energy", "definition": "The energy of the adsorbed complex less that of the reactants apart. It's negative where the gas binds, before it reacts. Only places near the reacting sites were searched.", "eV": {"r²SCAN+rVV10": -0.83, "HSE06-D3(BJ)": -0.77, "rev-vdW-DF2": -0.62, "RPBE": -0.28}, "agreement": "The slab's 3 methods with dispersion agree on the sign, and span 0.21 eV, or 25% of r²SCAN+rVV10's value. RPBE, without dispersion, has the same sign as r²SCAN+rVV10.", "zero_point_term_to_add_eV": {"r²SCAN+rVV10": 0.08}}, {"quantity": "reaction energy", "definition": "The energy of the path's end less that of the reactants apart. It's negative where the step releases energy. The product is the minimum in which this path ends, and may not be the lowest.", "eV": {"r²SCAN+rVV10": 1.26, "HSE06-D3(BJ)": 1.35, "rev-vdW-DF2": 1.07, "RPBE": 1.42}, "agreement": "The slab's 3 methods with dispersion agree on the sign, and span 0.28 eV, or 22% of r²SCAN+rVV10's value. RPBE, without dispersion, has the same sign as r²SCAN+rVV10.", "zero_point_term_to_add_eV": {"r²SCAN+rVV10": -0.04}}, {"quantity": "reaction energy to the lowest product found", "definition": "The same equation's energy, to the lowest product of a separate search over sites and conformers, which was built by rule and relaxed by DFT. No path to that product was calculated. This case's series take this value. Its route or site, before it relaxed: OH goes to a surface As atom and H to the other. In it As4 is bonded to O125, In14 and In13; As6 is bonded to H126, In17 and In16; O125 is bonded to H127 and As4; H126 is bonded to As6.", "eV": {"r²SCAN+rVV10": 0.24, "HSE06-D3(BJ)": 0.32, "rev-vdW-DF2": 0.34, "RPBE": 0.7}, "agreement": "The slab's 3 methods with dispersion agree on the sign, and span 0.10 eV, or 42% of r²SCAN+rVV10's value. RPBE, without dispersion, has the same sign as r²SCAN+rVV10."}], "rate_constants": {"about": "log₁₀ of rates in s⁻¹ over one saddle at one site, by harmonic transition-state theory. Each takes its method's energies, and r²SCAN+rVV10's quantum vibrations of the atoms that the zero-point terms cover, with those under 50 cm⁻¹ raised to that. The spread is that of the methods with dispersion. It isn't the whole error, since tunnelling, other paths, anharmonic motion and the other atoms' entropy are left out. None is given where a barrier is too low for the theory, or from a molecule that the method binds by under 3kT. They haven't been checked against measurements, and aren't rates of growth or etching.", "tables": [{"of": "From the gas over the saddle. It's for a free site and an ideal gas at 1 Torr, and holds while adsorbed molecules mostly desorb again. None is given where they would mostly fill the site.", "rates": [{"celsius": 400, "log10_per_second": {"r²SCAN+rVV10": -10.7, "HSE06-D3(BJ)": -11.9, "rev-vdW-DF2": -9.1, "RPBE": -11.8}, "spread_in_decades": 2.8}, {"celsius": 550, "log10_per_second": {"r²SCAN+rVV10": -8.1, "HSE06-D3(BJ)": -9.1, "rev-vdW-DF2": -6.8, "RPBE": -9.0}, "spread_in_decades": 2.3}, {"celsius": 700, "log10_per_second": {"r²SCAN+rVV10": -6.3, "HSE06-D3(BJ)": -7.1, "rev-vdW-DF2": -5.2, "RPBE": -7.0}, "spread_in_decades": 1.9}]}, {"of": "From the adsorbed complex over the saddle. The molecule can desorb instead, so this doesn't rank gases by how readily they react.", "rates": [{"celsius": 400, "log10_per_second": {"r²SCAN+rVV10": -6.3, "HSE06-D3(BJ)": -7.0, "rev-vdW-DF2": -3.2, "RPBE": -3.3}, "spread_in_decades": 3.8}, {"celsius": 550, "log10_per_second": {"r²SCAN+rVV10": -2.7, "HSE06-D3(BJ)": -3.4, "rev-vdW-DF2": -0.2, "RPBE": null}, "spread_in_decades": 3.2}, {"celsius": 700, "log10_per_second": {"r²SCAN+rVV10": -0.3, "HSE06-D3(BJ)": -0.8, "rev-vdW-DF2": 1.9, "RPBE": null}, "spread_in_decades": 2.7}]}, {"of": "Backwards from the path's end over the saddle.", "rates": [{"celsius": 400, "log10_per_second": {"r²SCAN+rVV10": 8.1, "HSE06-D3(BJ)": 7.6, "rev-vdW-DF2": 8.3, "RPBE": 8.1}, "spread_in_decades": 0.7}, {"celsius": 550, "log10_per_second": {"r²SCAN+rVV10": 8.9, "HSE06-D3(BJ)": 8.5, "rev-vdW-DF2": 9.1, "RPBE": 9.0}, "spread_in_decades": 0.6}, {"celsius": 700, "log10_per_second": {"r²SCAN+rVV10": 9.5, "HSE06-D3(BJ)": 9.2, "rev-vdW-DF2": 9.7, "RPBE": 9.6}, "spread_in_decades": 0.5}]}]}, "states": {"about": "All of these are r²SCAN+rVV10's, unless a key names another method. An atom's number is its place in the cell, and a bonded neighbour is any atom within about 1.3 times the sum of the covalent radii, which at a saddle can be a mere contact. Energies count from the surface before the step, with any arriving gas far away. An imaginary wavenumber is from DFT's curvature along a direction that the optimiser's model gave, so its size is a lower limit. Stiff vibrations are the harmonic ones above 1300 cm⁻¹, of the atoms around the reacting bonds alone. Bader's charges are left out where their basins were doubtful, and on a slab with covalent bonds between like atoms, where their signs can mislead. Löwdin's are on another scale, and are too positive by the electrons that their orbitals miss, as their mean shows. A slab's gap and edges are those of the whole thin slab at its k-points, surface states and underside included, so they aren't the material's own. Those points omit Γ, so they can overstate even the slab's gap, and serve only to compare states. Where a molecule has no bound empty level, its LUMO is a state of its box. The dipole is the whole cell's, and is positive where its positive end is on top.", "in_order": [{"state": "the surface before the step", "is": "a minimum", "lengths_Å": {"As4–As6": 2.48}, "bonded_neighbours_Å": {"As4": "As6 2.48, In14 2.59, In13 2.71", "As6": "As4 2.48, In17 2.59, In16 2.72"}, "loewdin_charges_e": {"As4": -0.12, "As6": -0.12, "mean of all atoms": 0.03}, "gap_eV": {"r²SCAN+rVV10": 1.1, "HSE06-D3(BJ)": 1.47}, "band_edges_from_the_vacuum_eV": {"r²SCAN+rVV10": {"highest_filled": -5.26, "lowest_empty": -4.15}, "HSE06-D3(BJ)": {"highest_filled": -5.45, "lowest_empty": -3.98}}, "dipole_e_Å": -0.65}, {"state": "the arriving gas", "is": "a molecule of H₂O", "lengths_Å": {"O125–H126": 0.96}, "stiff_vibrations_per_cm": [1642, 3812, 3915], "bonded_neighbours_Å": {"O125": "H126 0.96, H127 0.96", "H126": "O125 0.96"}, "loewdin_charges_e": {"O125": -0.73, "H126": 0.43, "mean of all atoms": 0.04}, "homo_lumo_gap_eV": {"r²SCAN+rVV10": 7.22, "HSE06-D3(BJ)": 7.97}}, {"state": "the adsorbed complex", "is": "a minimum off the path, the lowest that was found with the gas whole, which may lie at another site", "energy_eV": -0.83, "lengths_Å": {"O125–H126": 0.97, "O125–In17": 2.38, "H127–In17": 2.89}, "stiff_vibrations_per_cm": [1623, 3602, 3659], "bonded_neighbours_Å": {"In17": "O125 2.38, As6 2.61, As31 2.62, As35 2.67", "O125": "H127 0.97, H126 0.97, In17 2.38", "H126": "O125 0.97", "H127": "O125 0.97"}, "loewdin_charges_e": {"In17": 0.43, "O125": -0.63, "H126": 0.41, "H127": 0.42, "mean of all atoms": 0.03}, "gap_eV": {"r²SCAN+rVV10": 1.12, "HSE06-D3(BJ)": 1.49}, "dipole_e_Å": -0.65, "other_bonds_since_the_reactants": "In17–O125 formed"}, {"state": "the path's start", "is": "a minimum", "energy_eV": -0.18, "lengths_Å": {"O125–As4": 3.58, "H126–As6": 2.92, "O125–H126": 0.96, "As4–As6": 2.48}}, {"state": "the saddle", "is": "a saddle", "energy_eV": 1.92, "lengths_Å": {"O125–As4": 2.05, "H126–As6": 1.6, "O125–H126": 1.58, "As4–As6": 2.47}, "angles_deg": {"H126–O125–As4": 86, "As6–As4–O125": 76, "O125–H126–As6": 123, "As4–As6–H126": 72}, "imaginary_wavenumber_per_cm": 928, "stiff_vibrations_per_cm": [1631, 3721], "bonded_neighbours_Å": {"As4": "O125 2.05, As6 2.47, In13 2.79, In14 2.85", "As6": "H126 1.60, As4 2.47, In17 2.63, In16 2.69", "O125": "H127 0.97, As4 2.05", "H126": "As6 1.60"}, "loewdin_charges_e": {"As4": 0.26, "As6": -0.04, "O125": -0.69, "H126": 0.17, "mean of all atoms": 0.03}, "gap_eV": {"r²SCAN+rVV10": 1.11, "HSE06-D3(BJ)": 1.44}, "dipole_e_Å": -0.63}, {"state": "the path's end", "is": "a minimum", "energy_eV": 1.26, "lengths_Å": {"O125–As4": 1.82, "H126–As6": 1.51, "O125–H126": 3.19, "As4–As6": 2.52}, "stiff_vibrations_per_cm": [2196, 3629], "bonded_neighbours_Å": {"As4": "O125 1.82, As6 2.52, In13 2.79, In14 3.12", "As6": "H126 1.51, As4 2.52, In17 2.66, In16 2.70", "O125": "H127 0.97, As4 1.82", "H126": "As6 1.51"}, "loewdin_charges_e": {"As4": 0.43, "As6": 0.01, "O125": -0.68, "H126": 0.06, "mean of all atoms": 0.03}, "gap_eV": {"r²SCAN+rVV10": 1.07, "HSE06-D3(BJ)": 1.38}, "dipole_e_Å": -0.58, "other_bonds_since_the_reactants": "As4–In14 parted"}]}, "structures": {"about": "Positions in Å of the reacting groups and the atoms that hold them, with the vacuum along +z. The slab is periodic in its plane, so two bonded atoms may be printed a cell apart. The minima and saddles are r²SCAN+rVV10's.", "the path's start": "As4 8.65 7.35 16.26; As6 8.65 9.83 16.24; In13 6.55 6.69 14.67; In14 10.19 6.61 14.32; In16 6.56 10.50 14.65; In17 10.21 10.58 14.32; O125 6.50 8.65 18.81; H126 7.31 9.17 18.75; H127 5.80 9.29 18.62", "the saddle": "As4 8.38 7.62 16.67; As6 8.57 9.97 15.93; In13 6.56 6.73 14.75; In14 9.89 6.47 14.55; In16 6.36 10.58 14.52; In17 10.45 10.62 14.20; O125 7.65 8.71 18.26; H126 8.18 9.98 17.49; H127 6.69 8.72 18.23", "the path's end": "As4 8.14 7.66 16.89; As6 8.47 9.95 15.89; In13 6.50 6.78 14.81; In14 10.00 6.38 14.73; In16 6.25 10.66 14.54; In17 10.41 10.53 14.16; O125 6.99 8.21 18.19; H126 8.67 10.72 17.17; H127 6.07 8.10 17.91"}, "notes_on_the_results": {"doubts": ["In the adsorbed complex the molecule is bonded to In17, outside the named site. So a value that counts from or to that complex isn't this site's own.", "The path's start lies 0.65 eV above the adsorbed complex. No path up to it was converged, so a higher saddle may lie there. Or a much easier way may start from that complex."]}, "run_times": ["relaxations with the learned potential PET-MAD and D3(BJ) (124 atoms): 26 s on 8 vCPUs (AMD EPYC).", "search for the step's paths with the learned potential PET-MAD and D3(BJ) (127 atoms): 1,074 s on 16 vCPUs (Intel Xeon).", "r²SCAN+rVV10 relaxation in our DFT code, with the learned potential PET-MAD choosing the steps, 11 runs (124 to 127 atoms): 135 to 654 s each on 16 vCPUs (AMD EPYC, Intel Xeon).", "r²SCAN+rVV10 single point in our DFT code, with a search for lower electronic states, 14 runs (124 to 127 atoms): 215 to 934 s each on 16 vCPUs (AMD EPYC, Intel Xeon, Intel Xeon 6975P-C).", "r²SCAN+rVV10 relaxation of a molecule in our DFT code, with the learned potential PET-MAD choosing the steps (3 atoms): 17 s on 8 vCPUs (AMD EPYC).", "r²SCAN+rVV10 single point of a molecule in our DFT code, with a search for lower electronic states (3 atoms): 13 s on 8 vCPUs (AMD EPYC).", "r²SCAN+rVV10 search for saddles and their ends in our DFT code, with the learned potential PET-MAD choosing the steps (127 atoms): 2,171 s on 16 vCPUs (AMD EPYC).", "search for the lowest product with the learned potential PET-MAD and D3(BJ) (127 atoms): 298 s on 16 vCPUs (Intel Xeon).", "rev-vdW-DF2 single point in our DFT code, with a search for lower electronic states, 2 runs (124 to 127 atoms): 136 to 152 s each on 16 vCPUs (AMD EPYC).", "RPBE single point in our DFT code, with a search for lower electronic states, 2 runs (124 to 127 atoms): 215 to 268 s each on 16 vCPUs (Intel Xeon, Intel Xeon 6975P-C).", "HSE06-D3(BJ) single point in our DFT code, with a search for lower electronic states, 2 runs (124 to 127 atoms): 46 to 61 s each on one H100.", "rev-vdW-DF2 single point of a molecule in our DFT code, with a search for lower electronic states (3 atoms): 9 s on 8 vCPUs (AMD EPYC).", "RPBE single point of a molecule in our DFT code, with a search for lower electronic states (3 atoms): 5 s on 8 vCPUs (AMD EPYC).", "HSE06-D3(BJ) single point of a molecule in our DFT code, with a search for lower electronic states (3 atoms): 10 s on 8 vCPUs (AMD EPYC).", "rev-vdW-DF2 single points on 3 structures in our DFT code, with a search for lower electronic states (127 atoms): 1,716 s on 16 vCPUs (Intel Xeon).", "RPBE single points on 3 structures in our DFT code, with a search for lower electronic states (127 atoms): 1,616 s on 16 vCPUs (Intel Xeon).", "HSE06-D3(BJ) single points on 3 structures in our DFT code, with a search for lower electronic states (127 atoms): 147 s on one H100.", "r²SCAN+rVV10 force constants by finite differences in our DFT code, 4 runs (124 to 127 atoms): 1,110 to 4,420 s each on 16 vCPUs (AMD EPYC, Intel Xeon).", "r²SCAN+rVV10 force constants by finite differences in our DFT code (3 atoms): 33 s on 8 vCPUs (AMD EPYC)."]}